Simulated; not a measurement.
{"series": "Responses to fields and strains: Hf0.5Zr0.5O2 with n Zn on cation sites and n anion vacancies, in a cell of 32 formula units, stress-free", "what_changes": "the number n", "about": "These values are gathered from the members' own records, and the series may have further members that aren't given here. A pair of members is compared in the methods that have both. The methods disagree on it if two put it in opposite orders, each by more than any stated margin, and it's otherwise too close to tell if one is within that margin. Signs are counted likewise. A percentage is null where the mean size is within the margin. Agreement between methods doesn't show that they're right.", "quantities": [{"quantity": "the polar phase's mean static permittivity", "methods_and_checks": ["DFT, for one domain at 0 K, from structures that the learned potential PET-MAD proposed. Each functional has its own relaxations. Against measurements, the static permittivity of stress-free cells in r²SCAN+rVV10 had errors of −31 to +145% (8 values) in HfO2 and its alloys and −11 to +27% (6 values) in ZrO2 and its alloys."], "members": [{"member": "n = 0 (Hf16Zr16O64)", "r²SCAN+rVV10": 22.9, "r²SCAN": 23.6, "PBEsol": 24.2, "LDA": 22.7, "HSE06": 22.7}, {"member": "n = 1 (Zr16Hf15ZnO63)", "r²SCAN+rVV10": 23.0, "r²SCAN": 23.7, "PBEsol": 24.3, "LDA": 23.0, "HSE06": 22.8}, {"member": "n = 2 (Hf15Zr15Zn2O62)", "r²SCAN+rVV10": 23.4, "r²SCAN": 24.0, "PBEsol": 24.6, "LDA": 23.6, "HSE06": 23.0}, {"member": "n = 3 (Zr15Hf14Zn3O61)", "note": "Its own record lists a doubt. The polar phase's ions don't respond linearly to fields of ±1 MV/cm in r²SCAN+rVV10, so its linear values may hold only for much smaller ones. The polar phase's ions don't respond linearly to strains of ±0.5% in r²SCAN+rVV10, so its linear values may hold only for much smaller ones.", "r²SCAN+rVV10": 24.8, "r²SCAN": 25.1, "PBEsol": 25.9, "LDA": 25.6, "HSE06": 24.5}], "agreement": {"margin": 0.2, "all methods": {"on_each_member's_sign": {"agree": 4, "disagree": 0}, "on_each_pair's_order": {"agree": 4, "disagree": 0, "too_close_to_tell": 2}}, "r²SCAN against r²SCAN+rVV10": {"on_each_member's_sign": {"agree": 4, "disagree": 0}, "on_each_pair's_order": {"agree": 5, "disagree": 0, "too_close_to_tell": 1}, "mean_difference": 0.575, "mean_absolute_difference_as_percent_of_the_mean_size": 2.4, "mean_absolute_difference_in_changes_between_members_as_percent_of_their_mean_size": 21.3}, "PBEsol against r²SCAN+rVV10": {"on_each_member's_sign": {"agree": 4, "disagree": 0}, "on_each_pair's_order": {"agree": 5, "disagree": 0, "too_close_to_tell": 1}, "mean_difference": 1.23, "mean_absolute_difference_as_percent_of_the_mean_size": 5.2, "mean_absolute_difference_in_changes_between_members_as_percent_of_their_mean_size": 11.5}, "LDA against r²SCAN+rVV10": {"on_each_member's_sign": {"agree": 4, "disagree": 0}, "on_each_pair's_order": {"agree": 5, "disagree": 0, "too_close_to_tell": 1}, "mean_difference": 0.2, "mean_absolute_difference_as_percent_of_the_mean_size": 1.3, "mean_absolute_difference_in_changes_between_members_as_percent_of_their_mean_size": 52.5}, "HSE06 against r²SCAN+rVV10": {"on_each_member's_sign": {"agree": 4, "disagree": 0}, "on_each_pair's_order": {"agree": 4, "disagree": 0, "too_close_to_tell": 2}, "mean_difference": -0.275, "mean_absolute_difference_as_percent_of_the_mean_size": 1.2, "mean_absolute_difference_in_changes_between_members_as_percent_of_their_mean_size": 11.5}}}, {"quantity": "the polar phase's e33, in C/m²", "methods_and_checks": ["DFT, for one domain at 0 K, from structures that the learned potential PET-MAD proposed. Each functional has its own relaxations. Signs are for an axis along the polarisation, as counted from the fluorite structure. This quantity wasn't checked against measurements in HfO2 or ZrO2."], "members": [{"member": "n = 0 (Hf16Zr16O64)", "r²SCAN+rVV10": -1.52, "r²SCAN": -1.37, "PBEsol": -1.44, "LDA": -1.61, "HSE06": -1.35}, {"member": "n = 1 (Zr16Hf15ZnO63)", "r²SCAN+rVV10": -1.39, "r²SCAN": -1.22, "PBEsol": -1.31, "LDA": -1.51, "HSE06": -1.19}, {"member": "n = 2 (Hf15Zr15Zn2O62)", "r²SCAN": -0.84, "PBEsol": -0.91, "LDA": -1.0, "HSE06": -0.82}, {"member": "n = 3 (Zr15Hf14Zn3O61)", "note": "Its own record lists a doubt. The polar phase's ions don't respond linearly to fields of ±1 MV/cm in r²SCAN+rVV10, so its linear values may hold only for much smaller ones. The polar phase's ions don't respond linearly to strains of ±0.5% in r²SCAN+rVV10, so its linear values may hold only for much smaller ones.", "r²SCAN": -0.76, "PBEsol": -0.91, "LDA": -1.13, "HSE06": -0.72}]}, {"quantity": "the polar phase's d33 with its plane clamped, in pm/V", "methods_and_checks": ["DFT, for one domain at 0 K, from structures that the learned potential PET-MAD proposed. Each functional has its own relaxations. Signs are for an axis along the polarisation, as counted from the fluorite structure. This quantity wasn't checked against measurements in HfO2 or ZrO2."], "members": [{"member": "n = 0 (Hf16Zr16O64)", "r²SCAN+rVV10": -3.88, "r²SCAN": -3.48, "PBEsol": -3.82, "LDA": -4.16, "HSE06": -3.32}, {"member": "n = 1 (Zr16Hf15ZnO63)", "r²SCAN+rVV10": -3.61, "r²SCAN": -3.17, "PBEsol": -3.55, "LDA": -3.95, "HSE06": -3.01}, {"member": "n = 2 (Hf15Zr15Zn2O62)", "r²SCAN": -2.15, "PBEsol": -2.43, "LDA": -2.53, "HSE06": -2.05}, {"member": "n = 3 (Zr15Hf14Zn3O61)", "note": "Its own record lists a doubt. The polar phase's ions don't respond linearly to fields of ±1 MV/cm in r²SCAN+rVV10, so its linear values may hold only for much smaller ones. The polar phase's ions don't respond linearly to strains of ±0.5% in r²SCAN+rVV10, so its linear values may hold only for much smaller ones.", "r²SCAN": -2.11, "PBEsol": -2.63, "LDA": -3.08, "HSE06": -1.94}]}, {"quantity": "the tetragonal phase's mean static permittivity", "methods_and_checks": ["DFT, for one domain at 0 K, from structures that the learned potential PET-MAD proposed. Each functional has its own relaxations. Against measurements, the static permittivity of stress-free cells in r²SCAN+rVV10 had errors of −31 to +145% (8 values) in HfO2 and its alloys and −11 to +27% (6 values) in ZrO2 and its alloys."], "members": [{"member": "n = 0 (Hf16Zr16O64)", "r²SCAN+rVV10": 60.2, "r²SCAN": 77.3, "PBEsol": 63.4, "LDA": 46.2, "HSE06": 62.9}, {"member": "n = 1 (Zr16Hf15ZnO63)", "note": "In HSE06 the tetragonal cell has distorted with the cell's own period, and only 48% of the Hf and Zr that could have eight bonds keep them. That can halve its permittivity. The other methods are in a less distorted form.", "r²SCAN+rVV10": 55.2, "r²SCAN": 71.4, "PBEsol": 61.0, "LDA": 44.5, "HSE06": 34.5}, {"member": "n = 2 (Hf15Zr15Zn2O62)", "r²SCAN+rVV10": 40.5, "r²SCAN": 47.9, "PBEsol": 43.4, "LDA": 36.6, "HSE06": 43.1}, {"member": "n = 3 (Zr15Hf14Zn3O61)", "note": "In every method the tetragonal cell has distorted with the cell's own period, and only 39% of the Hf and Zr that could have eight bonds keep them. That can halve its permittivity.", "r²SCAN+rVV10": 25.3, "r²SCAN": 26.6, "PBEsol": 27.1, "LDA": 25.5, "HSE06": 25.7}], "agreement": {"margin": 0.5, "all methods": {"on_each_member's_sign": {"agree": 4, "disagree": 0}, "on_each_pair's_order": {"agree": 5, "disagree": 1}}, "r²SCAN against r²SCAN+rVV10": {"on_each_member's_sign": {"agree": 4, "disagree": 0}, "on_each_pair's_order": {"agree": 6, "disagree": 0}, "mean_difference": 10.5, "mean_absolute_difference_as_percent_of_the_mean_size": 23.2, "mean_absolute_difference_in_changes_between_members_as_percent_of_their_mean_size": 47.1}, "PBEsol against r²SCAN+rVV10": {"on_each_member's_sign": {"agree": 4, "disagree": 0}, "on_each_pair's_order": {"agree": 6, "disagree": 0}, "mean_difference": 3.42, "mean_absolute_difference_as_percent_of_the_mean_size": 7.6, "mean_absolute_difference_in_changes_between_members_as_percent_of_their_mean_size": 10.3}, "LDA against r²SCAN+rVV10": {"on_each_member's_sign": {"agree": 4, "disagree": 0}, "on_each_pair's_order": {"agree": 6, "disagree": 0}, "mean_difference": -7.1, "mean_absolute_difference_as_percent_of_the_mean_size": 15.9, "mean_absolute_difference_in_changes_between_members_as_percent_of_their_mean_size": 41.4}, "HSE06 against r²SCAN+rVV10": {"on_each_member's_sign": {"agree": 4, "disagree": 0}, "on_each_pair's_order": {"agree": 5, "disagree": 1}, "mean_difference": -3.75, "mean_absolute_difference_as_percent_of_the_mean_size": 14.6, "mean_absolute_difference_in_changes_between_members_as_percent_of_their_mean_size": 60.6}}}, {"quantity": "the monoclinic phase's mean static permittivity", "methods_and_checks": ["DFT, for one domain at 0 K, from structures that the learned potential PET-MAD proposed. Each functional has its own relaxations. Against measurements, the static permittivity of stress-free cells in r²SCAN+rVV10 had errors of −31 to +145% (8 values) in HfO2 and its alloys and −11 to +27% (6 values) in ZrO2 and its alloys."], "members": [{"member": "n = 0 (Hf16Zr16O64)", "r²SCAN+rVV10": 18.5, "r²SCAN": 18.8, "PBEsol": 19.4, "LDA": 18.5, "HSE06": 18.1}, {"member": "n = 1 (Zr16Hf15ZnO63)", "r²SCAN+rVV10": 18.4, "r²SCAN": 18.7, "PBEsol": 19.3, "LDA": 18.3, "HSE06": 18.0}, {"member": "n = 2 (Hf15Zr15Zn2O62)", "r²SCAN+rVV10": 18.0, "r²SCAN": 18.4, "PBEsol": 18.9, "LDA": 18.0, "HSE06": 17.7}, {"member": "n = 3 (Zr15Hf14Zn3O61)", "r²SCAN+rVV10": 18.3, "r²SCAN": 18.7, "PBEsol": 19.2, "LDA": 18.2, "HSE06": 18.1}], "agreement": {"margin": 0.2, "all methods": {"on_each_member's_sign": {"agree": 4, "disagree": 0}, "on_each_pair's_order": {"agree": 2, "disagree": 0, "too_close_to_tell": 4}}, "r²SCAN against r²SCAN+rVV10": {"on_each_member's_sign": {"agree": 4, "disagree": 0}, "on_each_pair's_order": {"agree": 3, "disagree": 0, "too_close_to_tell": 3}, "mean_difference": 0.35, "mean_absolute_difference_as_percent_of_the_mean_size": 1.9, "mean_absolute_difference_in_changes_between_members_as_percent_of_their_mean_size": 25.0}, "PBEsol against r²SCAN+rVV10": {"on_each_member's_sign": {"agree": 4, "disagree": 0}, "on_each_pair's_order": {"agree": 3, "disagree": 0, "too_close_to_tell": 3}, "mean_difference": 0.9, "mean_absolute_difference_as_percent_of_the_mean_size": 4.9, "mean_absolute_difference_in_changes_between_members_as_percent_of_their_mean_size": 0.0}, "LDA against r²SCAN+rVV10": {"on_each_member's_sign": {"agree": 4, "disagree": 0}, "on_each_pair's_order": {"agree": 2, "disagree": 0, "too_close_to_tell": 4}, "mean_difference": -0.05, "mean_absolute_difference_as_percent_of_the_mean_size": 0.3, "mean_absolute_difference_in_changes_between_members_as_percent_of_their_mean_size": 25.0}, "HSE06 against r²SCAN+rVV10": {"on_each_member's_sign": {"agree": 4, "disagree": 0}, "on_each_pair's_order": {"agree": 3, "disagree": 0, "too_close_to_tell": 3}, "mean_difference": -0.325, "mean_absolute_difference_as_percent_of_the_mean_size": 1.8, "mean_absolute_difference_in_changes_between_members_as_percent_of_their_mean_size": 43.7}}}]}